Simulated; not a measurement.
{"formula": "La2In3", "space_group": "P4/mbm", "property": "Bader charges", "method": {"name": "r²SCAN, with Bader's analysis of the density", "program": "our DFT code", "known_error": "In our tests on over 100 crystals, our DFT code's and VASP's mean charges of an element differed by 0.01 e in the median, and by about 0.3 e at most, in perchlorates, where our DFT code's match a calculation with all the electrons."}, "notes": ["Sites are numbered by element in the order of the structure's list, and are given only where an element's atoms differ by 0.05 e or more.", "A Bader charge is not an oxidation state: in a salt it's usually smaller, and in an alloy it also counts how the atoms share the space.", "Our own script averages the atoms' charges, and gives any maximum of the density on a bond between two like atoms of a non-metal or metalloid to those atoms.", "Electrons between the atoms, as in an electride, count as an atom's unless the density has a maximum there."], "values": {"mean_charges_e": {"La": 1.31, "In": -0.87}, "charges_of_unlike_sites_e": {"In1": -0.66, "In2": -0.98}, "mean_basin_volumes_Å3": {"La": 26.6, "In": 32.8}}, "structure": {"cell": {"a": 7.826, "c": 4.951}, "sites": [["La", "4g", 0.1709, 0.6709, 0], ["In", "2b", 0, 0, 0.5], ["In", "4h", 0.3687, 0.8687, 0.5]], "relaxed_in": "r²SCAN", "starting_structure": "a calculated one from the Alexandria database"}, "ground_state": {"method": "r²SCAN", "program": "our DFT code", "energy_above_hull_meV_per_atom": 32, "magnetic_order": "none"}, "run_times": {"this_property": ["Our DFT code, r²SCAN single point with Bader charges (10 atoms, 300 k-points): 28 s on 4 vCPUs (AMD EPYC)."]}}